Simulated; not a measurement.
{"material": "amorphous SiO₂/largely crystalline HfO₂ with an oxide layer of 75% Dy and 25% Ti", "family": "dipole layers between amorphous silica and largely crystalline hafnia", "design": {"dopant": "Dy", "codopant": "Ti", "share": 25}, "added_cations_1e14_per_cm2": {"Dy": 5.44, "Ti": 1.81}, "method": "Learned potentials made this structure. NEP89 quenched the two films, and PET-MAD relaxed them, and then, with every mass set to 25 u, melted the middle of the stack at 5000 K, held it at 3200 K for 4.5 ps, cooled it to 1400 K in 9 ps and then to 100 K, and relaxed it. r²SCAN in our DFT code at 500 eV (PAW, Γ point, dipole correction) then relaxed it for up to 12 steps, towards 0.12 eV/Å. Atoms tagged 0 stayed where the potentials put them, and those tagged 2 moved as one body. The undoped stacks' and crystalline oxides' values were calculated beforehand in our DFT code, with the same PAW files. A threshold shift is the vacuum step of a blank, which is the same stack with a layer of HfO₂, less this stack's. The learned potential is poor for open 4f shells, so it melted Y in place of Dy, and only the DFT relaxation tells the two apart. There Dy is trivalent, with its 4f electrons held in the core, so their levels are left out of the gap.", "check_against_measurements": "This method missed its check: for six elements, differences between mean shifts were 0.32 V off, where 0.25 was allowed and predicting no change gives 0.44. That supports a large change's direction, and not its size. The other quantities are unchecked. Measured with Dy alone, in other stacks: about −0.25 V from a 1 nm cap, of which an unknown share reached the interface (Van Elshocht et al., Journal of Vacuum Science and Technology B 27, 209, 2009). Measured with Ti alone, in other stacks: about +0.25 V for 1 nm of its oxide (Maeng et al., Applied Physics Letters 96, 082905, 2010).", "limits": "There is no silicon channel, gate metal or fixed charge, and the layer was put at the interface by hand. The potentials have no explicit long-range electrostatics. PET-MAD's energies favour large dipoles more than r²SCAN's do, so it probably exaggerates differences between layers. The slab's free faces can set its gap. The melt's height is fixed by an assumed volume for each oxide, which the added thickness mostly repeats.", "note": "This is one small glass. Its step scatters from glass to glass by 0.6 to 1.2 V, depending on the layer, so only the mean of many is a prediction. A state's shares are as our DFT code divides it among the atoms, and another division would give other shares.", "caution": "Some of these results are doubtful; see the notes after them.", "zero_of_the_shifts": "The blank only adds HfO₂ to HfO₂, which should shift nothing, yet its vacuum step lies 0.26 ± 0.05 V from that of the stack with no layer, for an unknown cause. So the zero of these shifts is unsure by about that much, and those from the blank were mostly more negative than the measured ones. This layer's mean shift is negative from the blank and positive from the stack with no layer, so the calculation doesn't show which way it moves a threshold.", "threshold_shift_of_all_cells_V": {"mean": -0.188, "standard_error": 0.069, "cells": 127, "mean_from_the_stack_with_no_layer": 0.077}, "r2SCAN": {"vacuum_step_hafnia_less_silica_eV": -1.209, "slab_gap_eV": 3.723, "highest_filled_state_shares": {"Si": 0.0, "O": 0.95, "Hf": 0.05, "Dy": 0.0, "Ti": 0.0}, "lowest_empty_state_shares": {"Si": 0.0, "O": 0.47, "Hf": 0.52, "Dy": 0.0, "Ti": 0.01}, "threshold_shift_V": 0.048, "largest_force_left_eV_per_angstrom": 0.043, "dopants": {"Dy": {"effective_coordination_number": 5.36, "oxygen_bond_angstrom": 2.273, "share_of_its_oxygens_on_Si": 0.26, "share_of_its_oxygens_on_Hf": 0.7}, "Ti": {"effective_coordination_number": 3.85, "oxygen_bond_angstrom": 1.825, "share_of_its_oxygens_on_Si": 0.12, "share_of_its_oxygens_on_Hf": 0.75}}, "Si_O_Si_bridges": 43, "oxygens_on_one_Si": 10, "O_O_bonds": 0}, "structure_from_the_learned_potentials": {"cell_angstrom": [10.5, 10.5, 29.0], "elements": "Si Si O O Si O Si O Si Si O O O O O O Si O O Si O O Si O O O O O Si O O O O Si O O Si Si O O Si O Si Si O O Si Si O O O O O O Si O O O O O O O Si O O Si O Si Si O O Si O O O O O O Hf O Hf O O O Hf O O O O O O O Hf O O Hf O O O Hf O Hf Hf Hf Hf O Hf O Hf Hf O Hf O O O O O Hf O O Hf Hf O O Hf Hf O O O O O O O O O Hf Hf O O O Hf O Hf Hf Dy O O O Dy O O O O O Ti Dy Dy O O O Dy O Dy O Ti", "tags": "010100001110000111011110010011111110011000011100010101100011100111101110222111122111211111221222111121221221211221212112212121111211122211211112111111111111111111111", "positions_angstrom": [[4.026, 0.804, 5.993], [10.447, 6.662, 15.205], [7.85, 9.579, 5.147], [7.996, 9.469, 9.764], [6.425, 9.243, 5.905], [7.815, 1.216, 8.361], [9.622, 6.257, 5.823], [5.628, 2.714, 8.641], [4.775, 7.691, 10.875], [2.717, 2.528, 10.467], [1.537, 8.04, 11.244], [0.784, 2.546, 5.302], [5.471, 4.987, 5.354], [0.204, 5.222, 5.122], [9.85, 6.064, 7.441], [5.455, 7.582, 9.39], [6.714, 1.814, 9.408], [1.836, 9.861, 9.294], [6.724, 6.075, 7.415], [6.514, 6.425, 8.974], [10.321, 4.36, 9.551], [3.698, 3.76, 10.112], [0.28, 4.097, 11.101], [9.876, 7.841, 5.476], [8.093, 5.905, 5.313], [2.105, 10.028, 14.09], [2.8, 4.302, 5.242], [1.184, 4.244, 7.315], [8.697, 8.084, 10.28], [5.349, 0.431, 12.576], [1.565, 6.221, 9.132], [2.202, 1.996, 9.053], [5.185, 4.705, 16.946], [4.783, 4.051, 8.93], [5.837, 5.083, 9.577], [3.598, 0.368, 7.527], [8.024, 10.09, 8.271], [1.931, 6.548, 10.715], [5.893, 7.512, 12.03], [4.524, 2.376, 5.837], [1.084, 0.961, 5.606], [5.212, 10.276, 5.521], [9.383, 9.387, 5.717], [6.648, 0.524, 13.586], [2.295, 3.604, 17.23], [7.145, 4.28, 12.665], [1.238, 4.073, 5.703], [2.177, 0.593, 8.316], [4.113, 4.438, 7.494], [0.983, 7.337, 14.125], [6.049, 7.687, 5.506], [3.549, 6.596, 10.949], [2.629, 0.649, 5.125], [8.754, 7.928, 11.899], [7.968, 3.015, 12.073], [6.734, 9.429, 7.507], [9.28, 9.691, 7.322], [1.032, 0.646, 7.193], [7.464, 2.606, 10.592], [9.526, 3.523, 11.974], [10.172, 8.262, 9.629], [10.432, 10.447, 5.024], [4.257, 4.004, 5.937], [5.787, 0.618, 10.006], [7.944, 6.789, 9.646], [0.798, 9.209, 10.356], [1.037, 5.473, 11.576], [0.467, 5.274, 8.335], [4.706, 0.224, 11.109], [0.568, 7.397, 16.6], [4.181, 9.223, 10.949], [6.55, 6.152, 5.82], [5.541, 10.013, 23.164], [8.006, 8.593, 21.821], [2.991, 10.136, 23.277], [6.87, 10.198, 19.635], [2.059, 6.957, 19.49], [0.159, 1.095, 21.225], [5.236, 10.34, 16.696], [0.014, 10.164, 23.32], [9.842, 1.59, 22.967], [7.296, 9.821, 16.719], [0.274, 8.45, 21.233], [4.344, 2.896, 19.173], [9.609, 4.927, 22.834], [8.303, 1.526, 18.608], [3.479, 0.989, 16.444], [5.441, 5.194, 21.107], [0.222, 5.1, 15.656], [1.554, 2.846, 19.626], [3.102, 6.794, 23.205], [8.03, 4.742, 21.65], [6.05, 1.53, 19.213], [0.606, 3.253, 23.114], [8.475, 6.619, 23.295], [6.762, 10.198, 21.594], [2.714, 8.754, 17.638], [9.929, 9.844, 15.404], [7.55, 6.725, 19.844], [3.525, 4.214, 15.745], [5.57, 1.537, 21.358], [3.776, 8.323, 19.257], [4.246, 8.476, 22.715], [1.935, 3.249, 21.588], [5.184, 4.678, 19.056], [2.758, 8.503, 21.301], [1.647, 10.199, 21.671], [1.851, 10.322, 19.574], [4.297, 1.29, 22.968], [10.151, 1.932, 19.346], [9.415, 3.178, 20.637], [9.668, 8.268, 22.872], [0.415, 6.679, 23.176], [5.271, 8.514, 20.953], [2.836, 5.041, 21.36], [7.646, 4.072, 15.484], [5.823, 1.98, 23.976], [2.7, 1.496, 18.376], [7.054, 3.91, 18.988], [8.693, 3.199, 23.676], [6.972, 6.568, 21.778], [7.794, 3.0, 17.138], [8.081, 1.109, 22.246], [0.72, 1.313, 17.597], [4.365, 5.177, 22.869], [7.375, 7.657, 13.405], [8.986, 7.078, 14.583], [5.453, 8.608, 18.006], [9.698, 3.777, 18.044], [3.522, 3.254, 23.039], [2.254, 2.937, 14.649], [7.195, 6.923, 17.138], [0.148, 5.278, 21.123], [5.594, 7.006, 23.152], [2.776, 1.385, 21.446], [1.729, 6.703, 21.607], [5.302, 6.908, 16.588], [9.977, 6.411, 18.81], [6.054, 4.532, 23.656], [4.459, 0.322, 18.742], [7.479, 8.353, 18.44], [4.881, 3.541, 14.389], [8.94, 4.973, 19.673], [6.883, 3.046, 22.736], [1.138, 5.504, 17.813], [4.452, 6.5, 18.608], [6.138, 1.825, 17.255], [9.251, 9.382, 18.266], [0.654, 8.516, 18.671], [1.439, 2.971, 11.317], [7.662, 1.712, 13.058], [8.984, 1.809, 16.025], [6.139, 6.355, 14.599], [5.746, 0.782, 14.898], [6.41, 4.534, 14.322], [2.484, 8.329, 15.484], [0.128, 9.241, 13.349], [0.2, 10.226, 11.419], [3.472, 1.315, 11.273], [4.701, 8.665, 15.587], [0.49, 2.853, 15.923], [3.274, 6.169, 15.846], [3.475, 1.202, 14.171], [7.419, 9.608, 13.67], [8.998, 0.024, 16.696]]}, "structure_after_r2SCAN": {"cell_angstrom": [10.5, 10.5, 29.0], "elements": "Si Si O O Si O Si O Si Si O O O O O O Si O O Si O O Si O O O O O Si O O O O Si O O Si Si O O Si O Si Si O O Si Si O O O O O O Si O O O O O O O Si O O Si O Si Si O O Si O O O O O O Hf O Hf O O O Hf O O O O O O O Hf O O Hf O O O Hf O Hf Hf Hf Hf O Hf O Hf Hf O Hf O O O O O Hf O O Hf Hf O O Hf Hf O O O O O O O O O Hf Hf O O O Hf O Hf Hf Dy O O O Dy O O O O O Ti Dy Dy O O O Dy O Dy O Ti", "tags": "010100001110000111011110010011111110011000011100010101100011100111101110222111122111211111221222111121221221211221212112212121111211122211211112111111111111111111111", "positions_angstrom": [[4.026, 0.804, 5.993], [10.55, 6.914, 15.149], [7.85, 9.579, 5.147], [8.006, 9.47, 9.759], [6.425, 9.243, 5.905], [7.815, 1.216, 8.361], [9.622, 6.257, 5.823], [5.628, 2.714, 8.641], [4.802, 7.752, 10.859], [2.716, 2.547, 10.455], [1.536, 8.073, 11.205], [0.784, 2.546, 5.302], [5.471, 4.987, 5.354], [0.204, 5.222, 5.122], [9.85, 6.064, 7.441], [5.461, 7.604, 9.368], [6.738, 1.844, 9.402], [1.865, 9.83, 9.251], [6.724, 6.075, 7.415], [6.511, 6.434, 8.97], [10.336, 4.377, 9.56], [3.688, 3.782, 10.096], [0.316, 4.141, 11.103], [9.876, 7.841, 5.476], [8.093, 5.905, 5.313], [2.182, 10.263, 13.996], [2.8, 4.302, 5.242], [1.184, 4.244, 7.315], [8.714, 8.082, 10.243], [5.372, 0.501, 12.565], [1.58, 6.223, 9.121], [2.186, 1.992, 9.06], [5.289, 4.95, 16.84], [4.787, 4.055, 8.925], [5.827, 5.098, 9.573], [3.598, 0.368, 7.527], [8.024, 10.09, 8.271], [1.961, 6.584, 10.695], [5.937, 7.625, 12.001], [4.524, 2.376, 5.837], [1.084, 0.961, 5.606], [5.212, 10.276, 5.521], [9.383, 9.387, 5.717], [6.694, 0.665, 13.529], [2.396, 3.858, 17.127], [7.172, 4.432, 12.541], [1.238, 4.073, 5.703], [2.177, 0.593, 8.316], [4.113, 4.438, 7.494], [1.082, 7.568, 14.059], [6.049, 7.687, 5.506], [3.575, 6.656, 10.949], [2.629, 0.649, 5.125], [8.798, 7.952, 11.855], [7.986, 3.142, 12.004], [6.734, 9.429, 7.507], [9.28, 9.691, 7.322], [1.032, 0.646, 7.193], [7.51, 2.697, 10.527], [9.556, 3.603, 11.977], [10.18, 8.249, 9.572], [10.432, 10.447, 5.024], [4.257, 4.004, 5.937], [5.837, 0.648, 10.03], [7.944, 6.789, 9.633], [0.794, 9.213, 10.294], [1.089, 5.506, 11.572], [0.467, 5.274, 8.335], [4.728, 0.266, 11.107], [0.699, 7.652, 16.53], [4.188, 9.276, 10.93], [6.55, 6.152, 5.82], [5.642, 10.308, 23.05], [8.108, 8.889, 21.707], [3.093, 10.432, 23.163], [6.968, 10.485, 19.522], [2.167, 7.232, 19.375], [0.272, 1.397, 21.118], [5.321, 10.585, 16.62], [0.116, 10.46, 23.206], [9.944, 1.886, 22.853], [7.386, 10.1, 16.644], [0.373, 8.735, 21.118], [4.435, 3.184, 19.065], [9.711, 5.223, 22.72], [8.406, 1.823, 18.516], [3.57, 1.252, 16.345], [5.552, 5.461, 20.996], [0.324, 5.358, 15.597], [1.65, 3.153, 19.515], [3.204, 7.09, 23.091], [8.132, 5.037, 21.536], [6.138, 1.81, 19.106], [0.708, 3.548, 23.0], [8.577, 6.915, 23.181], [6.864, 10.494, 21.48], [2.83, 9.055, 17.546], [10.035, 10.107, 15.319], [7.643, 7.012, 19.729], [3.615, 4.464, 15.645], [5.672, 1.833, 21.244], [3.881, 8.582, 19.15], [4.347, 8.772, 22.601], [2.037, 3.544, 21.474], [5.288, 4.952, 18.952], [2.86, 8.799, 21.187], [1.749, 10.495, 21.557], [1.919, 10.627, 19.463], [4.399, 1.586, 22.854], [10.258, 2.218, 19.245], [9.535, 3.468, 20.553], [9.769, 8.564, 22.758], [0.517, 6.975, 23.062], [5.378, 8.787, 20.844], [2.938, 5.337, 21.246], [7.753, 4.287, 15.345], [5.925, 2.276, 23.862], [2.795, 1.787, 18.268], [7.162, 4.207, 18.871], [8.795, 3.495, 23.562], [7.073, 6.864, 21.664], [7.888, 3.274, 17.036], [8.183, 1.405, 22.132], [0.822, 1.601, 17.496], [4.467, 5.473, 22.755], [7.454, 7.822, 13.36], [9.084, 7.321, 14.548], [5.55, 8.862, 17.915], [9.81, 4.059, 17.946], [3.624, 3.55, 22.924], [2.335, 3.184, 14.557], [7.3, 7.214, 17.028], [0.249, 5.576, 21.012], [5.696, 7.302, 23.038], [2.877, 1.681, 21.332], [1.831, 6.999, 21.493], [5.411, 7.15, 16.489], [10.078, 6.705, 18.729], [6.156, 4.828, 23.542], [4.552, 0.604, 18.645], [7.576, 8.638, 18.343], [4.959, 3.727, 14.313], [9.042, 5.254, 19.57], [6.985, 3.342, 22.622], [1.234, 5.764, 17.74], [4.543, 6.753, 18.488], [6.238, 2.1, 17.152], [9.347, 9.657, 18.172], [0.764, 8.798, 18.571], [1.453, 2.993, 11.324], [7.678, 1.858, 12.992], [9.081, 2.07, 15.941], [6.228, 6.537, 14.529], [5.82, 1.006, 14.834], [6.479, 4.719, 14.212], [2.594, 8.575, 15.4], [0.23, 9.45, 13.295], [0.189, 10.279, 11.3], [3.498, 1.359, 11.262], [4.812, 8.899, 15.493], [0.577, 3.128, 15.836], [3.367, 6.416, 15.744], [3.554, 1.442, 14.105], [7.499, 9.772, 13.61], [9.098, 0.292, 16.608]]}, "notes_on_the_results": {"known_limit": "Where our DFT code holds a lanthanide's 4f shell in the core, it uses pslibrary's PAW files with an added f projector. That projector was set by agreement with VASP, so a repeat in VASP isn't wholly independent. "}, "run_times": ["melt and quench of 2 cells with the learned potential PET-MAD, 64 runs (165 atoms): 1,990 to 5,839 s each on 4 vCPUs (AMD EPYC, Intel Xeon).", "r²SCAN relaxation in our DFT code, 128 runs (165 atoms): 114 to 1,464 s each on 16 vCPUs (AMD EPYC, Intel Xeon).", "HSE06 single point in our DFT code, 4 runs (165 atoms): 517 to 882 s each on 16 vCPUs (AMD EPYC)."]}